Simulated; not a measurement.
{"formula": "CaTeO3", "space_group": "P2_1", "property": "Bader charges", "method": {"name": "r²SCAN, with Bader's analysis of the density", "program": "our DFT code", "known_error": "In our tests on over 100 crystals, our DFT code's and VASP's mean charges of an element differed by 0.01 e in the median, and by about 0.3 e at most, in perchlorates, where our DFT code's match a calculation with all the electrons."}, "notes": ["Sites are numbered by element in the order of the structure's list, and are given only where an element's atoms differ by 0.05 e or more.", "A Bader charge is not an oxidation state: in a salt it's usually smaller, and in an alloy it also counts how the atoms share the space.", "Our own script averages the atoms' charges, and gives any maximum of the density on a bond between two like atoms of a non-metal or metalloid to those atoms.", "The values leave out spin–orbit coupling.", "The remaining notes are on the crystal's structure and ground state.", "A real form can lie above another if it is made at high pressure or temperature. DFT can also misrank two forms, as r²SCAN puts rutile above anatase, and hcp Co above bcc.", "The gap in r²SCAN is typically 20 to 30% too narrow, by our tests."], "caution": "The crystal's structure or ground state is in some doubt; see the notes after the results.", "structure": {"cell": {"a": 8.517, "b": 5.684, "c": 11.34, "beta": 110.09}, "sites": [["Ca", "2a", 0.0021, 0, 0.132], ["Ca", "2a", 0.0216, 0.9279, 0.6171], ["Ca", "2a", 0.297, 0.9829, 0.9474], ["Te", "2a", 0.2542, 0.4926, 0.1704], ["Te", "2a", 0.3069, 0.9059, 0.4728], ["Te", "2a", 0.3304, 0.4217, 0.7529], ["O", "2a", 0.0749, 0.395, 0.217], ["O", "2a", 0.1527, 0.2334, 0.7575], ["O", "2a", 0.1531, 0.726, 0.0513], ["O", "2a", 0.1719, 0.1454, 0.4952], ["O", "2a", 0.1821, 0.6733, 0.5157], ["O", "2a", 0.2061, 0.2572, 0.0474], ["O", "2a", 0.2372, 0.6952, 0.7944], ["O", "2a", 0.2397, 0.8764, 0.2997], ["O", "2a", 0.4701, 0.3127, 0.9104]], "relaxed_in": "r²SCAN", "starting_structure": "a calculated one from the Materials Project"}, "values": {"mean_charges_e": {"Ca": 1.64, "Te": 2.26, "O": -1.3}, "charges_of_unlike_sites_e": {"Te1": 2.29, "Te2": 2.21, "Te3": 2.28, "O1": -1.3, "O2": -1.31, "O3": -1.31, "O4": -1.29, "O5": -1.29, "O6": -1.33, "O7": -1.32, "O8": -1.26, "O9": -1.31}, "mean_basin_volumes_Å3": {"Ca": 12.1, "Te": 24.1, "O": 16.6}}, "ground_state": {"method": "r²SCAN", "program": "our DFT code", "energy_above_hull_meV_per_atom": 16, "magnetic_order": "none"}, "notes_on_the_results": {"notes": ["The remaining notes are on the crystal's structure and ground state.", "The crystal lies 16 meV per atom above another structure of this formula, in space group P4_3."]}, "run_times": {"this_property": ["Our DFT code, r²SCAN single point with Bader charges (30 atoms, 96 k-points): 47 s on 16 vCPUs (AMD EPYC)."]}}